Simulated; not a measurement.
{"step": "Al(hfac)I2* → AlI2* + hfac*", "abbreviations": {"hfac": "hexafluoroacetylacetonate, C5HO2F6"}, "face": "θ-CuAl₂(101)", "about": "Part of a network of reactions for the thermal atomic layer deposition of CuAl2 on itself. The slab was cut from the crystal at rev-vdW-DF2's lattice (a = 6.044, c = 4.870 Å), and is 6.3 Å thick, with its lowest 42% of atoms held and Al and Cu outermost. In rev-vdW-DF2 its surface energy is 20% above that of the lowest face that was tried, (001), at chemical potentials midway between those of the film's equilibria with its two neighbouring solids. In rev-vdW-DF2's tests of this slab with Cl, CO and an adatom, a finer k-mesh than the energies' moved an energy of adsorption by up to 0.03 eV (2.5%), a wider cell (where the site was the same) by 0.01 eV (1.1%), and more held layers by 0.11 eV (10.4%), where the percentages are of those energies' mean size. By rev-vdW-DF2's static energies this ending would take up more Al even at the film's Al-poor limit, so a lone fragment here binds to a face that would probably be partly covered. The film is taken to be this form of the crystal, though it may grow in another, or be amorphous.", "method": "Plane-wave PAW DFT in our DFT code. rev-vdW-DF2 made the structures and vibrations, from starts that learned potentials proposed, and r²SCAN+rVV10, optB88-vdW and RPBE are single points on those structures. optB88-vdW is close kin to rev-vdW-DF2, so their agreement shows little, and RPBE has no dispersion, so it binds large fragments too weakly. A star marks what is adsorbed. Each fragment is alone in its cell on a clean face, where a film that grows is crowded and rough. Energies are electronic, with no zero-point energy unless they say so. The slab is Al64Cu32, with its lowest 40 atoms held, in a cell of 1.88 nm² by 25 Å, with a dipole correction. Its k-mesh is 2×2 shifted for structures and 2×2 shifted for energies, which are extrapolated from a Gaussian smearing of 0.2 eV. Each energy had a search for lower electronic states. rev-vdW-DF2's also tested for a magnet, and the other methods have spin only where it found one. Wavenumbers are with the slab held still, so by the reduced mass the stretch of a bond to one of its atoms is too low, by up to about half where that atom is much the lighter. Reactants and products are each at their lowest found, and apart, from runs that aren't among those timed here. Free molecules and solids were relaxed in rev-vdW-DF2 too, in cells and meshes of their own, and each method has one cutoff for them and the slab. Atoms count as bonded within 1.22 times the sum of their covalent radii plus 0.1 Å, and hollows of different stacking aren't told apart.", "search": "The learned potential PET-MAD began 64 scans, and refined the lowest. Another learned potential climbed from 32 copies of the lowest tops. DFT tried 1 of the lowest paths, and a lower one may exist. Moves between sites and conformers are taken to be faster than the step. One calculator jumped between all these structures, which is the likely cause of any warning on its trajectory's energy.", "known_errors": ["Against 15 barriers of small molecules on Ru, Rh, Ir and NiAl, derived from measurements (three are those of functionals that match molecular beams, one of them RPBE), the mean absolute error was 0.41 eV (46% of the mean size) in rev-vdW-DF2, 0.50 (55%) in r²SCAN+rVV10, 0.35 (39%) in optB88-vdW and 0.16 (18%) in RPBE. On average rev-vdW-DF2 put the 7 from the gas 0.56 eV (77%) too low, the 5 splittings on the surface 0.29 eV (31%) too low and the 3 recombinations 0.28 eV (22%) too high. In rev-vdW-DF2, 29 differences between them of over 0.2 eV (0.87 on average) were 58% off, and 86% had the right sign. So rev-vdW-DF2 missed our pass mark (0.2 eV and 25%, with differences under 50% off and 85% right in sign). RPBE met it. Trends between faces are barely tested. No measured case had a halogen, a precursor or a large ligand, or was on Mo or a silicide.", "In all 26 whole reactions that were checked against tabulated enthalpies (of metal halides, carbonyls and RuO₄), all four methods put the way from the gaseous precursor to the film too far uphill, by a mean 1.6 to 1.9 eV a molecule (47% to 57% of the mean size). Their spread doesn't show this error, and how it's shared among the steps is unknown.", "A random 162 steps were searched again on PET-MAD alone, about three times as hard and from another seed. In rev-vdW-DF2 its top was over 0.1 eV lower (about 14% of a typical barrier) in 24, and that much higher in 11. Only 10 of the lower ones were converged saddles that lead to the products, and those were at most 0.5 eV lower.", "As a test of the program alone, VASP made r²SCAN+rVV10 single points on the same structures for 1099 steps of smaller fragments without spin. Its barriers differed from our DFT code's by a mean 0.004 eV (0.6% of their mean size), and by at most 0.03."], "outcome": "The top is a saddle that was converged on DFT's forces, with a negative curvature along its mode. DFT relaxations from its two sides gave the structures before and after it. Those could stop at 0.05 eV/Å, so either may be a shelf and no true minimum. It's the highest point of a path of several stages, not all of which DFT followed.", "top_above_the_reactants_eV": {"rev-vdW-DF2": 0.62, "r²SCAN+rVV10": 0.69, "optB88-vdW": 0.64, "RPBE": 0.58, "range": "0.11 eV, 17% of their mean size (0.07 eV without RPBE)"}, "top_above_the_free_molecule_eV": {"rev-vdW-DF2": -1.25, "r²SCAN+rVV10": -1.37, "optB88-vdW": -1.42, "RPBE": 0.7, "range": "2.12 eV, 179% of their mean size (0.17 eV without RPBE)", "signs": "differ, but only by RPBE's"}, "reaction_energy_eV": {"rev-vdW-DF2": 0.3, "r²SCAN+rVV10": 0.25, "optB88-vdW": 0.31, "RPBE": 0.5, "range": "0.25 eV, 74% of their mean size (0.06 eV without RPBE)", "signs": "agree"}, "rates": {"about": "By transition-state theory, at kT/h over the highest in free energy of the top and the two sides, with no tunnelling, diffusion or count of equivalent paths. Where two fragments meet, a constant is per site, and is to be multiplied by both coverages. The adsorbate's atoms vibrate harmonically on a rigid slab, with imaginary modes and those under 50 cm⁻¹ raised to that, which understates the entropy of what is loosely bound.", "°C": [200, 300, 400], "forward": {"rev-vdW-DF2_zero_point_change_to_the_top_eV": -0.04, "rev-vdW-DF2_prefactor_over_the_top_at_300_°C_per_s": "1.2e+13", "log10_rate_constant_per_s": {"rev-vdW-DF2": [6.8, 7.9, 8.7], "r²SCAN+rVV10": [6.0, 7.3, 8.2], "optB88-vdW": [6.6, 7.8, 8.6], "RPBE": [7.2, 8.3, 9.0], "range": [1.2, 1.0, 0.8], "range_without_RPBE": [0.8, 0.6, 0.5]}}, "backward": {"rev-vdW-DF2_zero_point_change_to_the_top_eV": -0.01, "rev-vdW-DF2_prefactor_over_the_top_at_300_°C_per_s": "1.4e+13", "log10_rate_constant_per_s": {"rev-vdW-DF2": [9.7, 10.4, 10.8], "r²SCAN+rVV10": [8.4, 9.3, 9.9], "optB88-vdW": [9.7, 10.3, 10.8], "RPBE": [12.4, 12.6, 12.7], "range": [4.0, 3.3, 2.8], "range_without_RPBE": [1.3, 1.1, 0.9]}}, "from_the_gas": {"about": "Of an ideal gas that is trapped at every collision, and then either leaves or takes this step, on 15 sites a nm².", "collisions_per_site_and_s_at_10_Pa": [3700.0, 3300.0, 3100.0], "log10_chance_per_collision": {"rev-vdW-DF2": [0.0, 0.0, 0.0], "r²SCAN+rVV10": [0.0, 0.0, 0.0], "optB88-vdW": [0.0, 0.0, 0.0], "RPBE": [-13.2, -11.8, -10.8], "range": [13.2, 11.8, 10.8], "range_without_RPBE": [0.0, 0.0, 0.0]}}}, "in_rev-vdW-DF2": {"apart": {"Al(hfac)I2*": "Al to 1 Al and 1 Cu; I to 1 Al; O to 1 Al; C to 1 Cu", "AlI2*": "Al to 1 Al and 1 Cu; I to 1 Al", "hfac*": "O to 1 Al; C to 1 Cu; C to 1 Al; O to 2 Al; F to 1 Al"}, "along_the_path": {"before": {"eV_against_the_top_on_the_structures_mesh": -0.23, "parting_Al1–O9_Å": 1.93, "bonded": "Al to 2 Al and 1 Cu; I to 1 Cu; O to 1 Al (×2); C to 1 Cu"}, "top": {"eV_against_the_top_on_the_structures_mesh": 0.0, "parting_Al1–O9_Å": 2.77, "bonded": "Al to 2 Al and 1 Cu; I to 1 Cu; O to 1 Al (×2); C to 1 Cu"}, "after": {"eV_against_the_top_on_the_structures_mesh": 0.0, "parting_Al1–O9_Å": 3.08, "bonded": "Al to 2 Al and 1 Cu; I to 1 Cu; O to 1 Al (×2); C to 1 Cu"}}, "at_the_top": {"bonds_to_the_slab_Å": {"Al1–Cu(s)": [2.36], "Al1–Al(s)": [2.9, 3.08], "I3–Cu(s)": [2.92], "O4–Al(s)": [1.82], "C5–Cu(s)": [2.13], "O9–Al(s)": [1.83]}, "own_bonds_Å": {"Al1–I2": 2.5, "Al1–I3": 2.66, "O4–C5": 1.37, "C5–C6": 1.45, "C6–C8": 1.36, "C8–O9": 1.34, "C8–C10": 1.51, "C10–F11": 1.36, "C10–F12": 1.35, "C10–F13": 1.37, "C5–C14": 1.52, "C14–F15": 1.36, "C14–F16": 1.36, "C14–F17": 1.36}, "bader_charge_e": -1.5, "bader_charges_e": {"Al1": 1.63, "I2": -0.67, "I3": -0.58, "O4": -1.27, "C5": 0.45, "C6": -0.03, "C8": 0.6, "O9": -1.34, "C10": 1.72, "F11": -0.62, "F12": -0.63, "F13": -0.65, "C14": 1.71, "F15": -0.67, "F16": -0.61, "F17": -0.64}, "work_function_eV": {"clean": 4.58, "with_it": 5.07}, "d_band_centre_of_the_bonded_atoms_when_clean_eV": -3.3, "largest_move_of_a_slab_atom_Å": 0.47, "wavenumbers_cm-1": "34i 19 23 28 32 37 47 52 59 61 68 85 96 112 130 136 153 217 221 261 276 278 342 360 373 385 467 495 502 514 566 579 611 637 660 711 769 820 863 995 1029 1040 1059 1083 1108 1178 1203 1245 1327 1542 3120", "structure_Å": "Al1 0.00 0.00 1.81; I2 -1.19 -0.57 3.93; I3 2.27 1.30 2.33; O4 -1.22 -3.67 1.27; C5 -0.61 -4.78 1.79; C6 0.68 -4.62 2.44; H7 1.02 -5.42 3.10; C8 1.44 -3.49 2.34; O9 1.19 -2.48 1.50; C10 2.61 -3.25 3.26; F11 2.33 -2.25 4.14; F12 2.93 -4.35 3.98; F13 3.73 -2.86 2.59; C14 -1.58 -5.59 2.64; F15 -2.76 -5.84 2.00; F16 -1.91 -4.92 3.78; F17 -1.06 -6.79 3.01; Cu(s) -0.86 -0.42 -0.34; Al(s) -0.13 -2.64 0.23; Al(s) -0.93 2.06 -0.01; Cu(s) 3.70 1.17 -0.21; Cu(s) -0.35 -5.54 -0.18"}}, "notes": ["Whatever has over nine atoms other than H is in a wider cell than the rest. Each energy is taken against its own cell's clean slab.", "In RPBE the reactant lies above the free molecule at this structure, so that method's rates here mean little.", "No barrier was sought between the gas and its adsorbed state."], "notes_on_the_results": {"doubts": ["hfac* moves an atom of the slab by 0.81 Å, so it doesn't simply lie on the face as that was cut."]}, "run_times": ["a search for a fragment's poses with the learned potential PET-MAD (113 atoms): 1,488 s on 16 vCPUs (AMD EPYC).", "a search for a step's saddles with the learned potential PET-MAD (113 atoms): 6,742 s on 16 vCPUs (Intel Xeon).", "rev-vdW-DF2 search for a saddle and its ends in our DFT code, with the learned potential PET-MAD choosing the steps (113 atoms): 1,282 s on 16 vCPUs (Intel Xeon).", "rev-vdW-DF2 relaxation of a slab in our DFT code (96 atoms): 142 s on 16 vCPUs (Intel Xeon).", "rev-vdW-DF2 single point on a slab in our DFT code, with a search for lower electronic states, 3 runs (96 to 113 atoms): 40 to 238 s each on 16 vCPUs (AMD EPYC, Intel Xeon).", "r²SCAN+rVV10 single point on a slab in our DFT code, with a search for lower electronic states, 2 runs (96 to 113 atoms): 136 to 156 s each on 16 vCPUs (AMD EPYC, Intel Xeon).", "optB88-vdW single point on a slab in our DFT code, with a search for lower electronic states, 2 runs (96 to 113 atoms): 31 to 53 s each on 16 vCPUs (AMD EPYC).", "RPBE single point on a slab in our DFT code, with a search for lower electronic states, 2 runs (96 to 113 atoms): 27 to 32 s each on 16 vCPUs (AMD EPYC).", "searches for saddles and their ends with a learned potential, and not DFT (113 atoms): 15 s on one shared H100.", "rev-vdW-DF2 force constants of an adsorbate by finite differences in our DFT code, 3 runs (113 atoms): 736 to 1,566 s each on 16 vCPUs (AMD EPYC, Intel Xeon)."]}